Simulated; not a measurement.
{"material": "amorphous SiO₂/largely crystalline HfO₂ with an oxide layer of Zr, at 3.6×10¹⁴ cations/cm²", "family": "thinner and thicker dipole layers between amorphous silica and largely crystalline hafnia", "design": {"dopant": "Zr", "codopant": null, "share": 50, "cations": 4}, "added_cations_1e14_per_cm2": {"Zr": 3.63}, "method": "Learned potentials made this structure. NEP89 quenched the two films, and PET-MAD relaxed them, and then, with every mass set to 25 u, melted the middle of the stack at 5000 K, held it at 3200 K for 4.5 ps, cooled it to 1400 K in 9 ps and then to 100 K, and relaxed it. r²SCAN at 500 eV (PAW, Γ point, dipole correction) then relaxed it for up to 12 steps, towards 0.12 eV/Å. Atoms tagged 0 stayed where the potentials put them, and those tagged 2 moved as one body. The undoped stacks' and crystalline oxides' values were calculated beforehand in the DFT code, with the same PAW files. A threshold shift is the vacuum step of a blank, which is the same stack with a layer of HfO₂, less this stack's. The blank's layer has as many cations as this one. What HSE06 adds to the blank is taken from a blank with eight. No cell was tested for whether bonds still join the silica to the hafnia.", "check_against_measurements": "At this dose the method failed its check. With La, Al and Y, mean shifts from the blank were 0.165 V off, where predicting no shift gives 0.166, though the three came out in the measured order. From the stack with no layer, which wasn't the check's zero, they were 0.05 V off. The measured values were interpolated or scaled from other doses, and the other elements and quantities are unchecked at this one. No measured shift was compared for Zr.", "limits": "There is no silicon channel, gate metal or fixed charge, and the layer was put at the interface by hand. The potentials have no explicit long-range electrostatics. PET-MAD's energies favour large dipoles more than r²SCAN's do, so it probably exaggerates differences between layers. The slab's free faces can set its gap. The melt's height is fixed by an assumed volume for each oxide, which the added thickness mostly repeats.", "note": "This is one small glass. Its step scatters from glass to glass by 0.6 to 1.2 V, depending on the layer, so only the mean of many is a prediction. A state's shares are as the DFT code divides it among the atoms, and another division would give other shares.", "zero_of_the_shifts": "The blank only adds HfO₂ to HfO₂, which should shift nothing, yet its vacuum step lies 0.21 ± 0.05 V from that of the stack with no layer, for an unknown cause. So the zero of these shifts is unsure by about that much, and those from the blank were mostly more negative than the measured ones. This layer's mean shift is negative from the blank and positive from the stack with no layer, so the calculation doesn't show which way it moves a threshold.", "threshold_shift_of_all_cells_V": {"mean": -0.005, "standard_error": 0.066, "cells": 126, "mean_from_the_stack_with_no_layer": 0.207}, "r2SCAN": {"vacuum_step_hafnia_less_silica_eV": -0.772, "slab_gap_eV": 4.263, "highest_filled_state_shares": {"O": 0.95, "Si": 0.0, "Hf": 0.05, "Zr": 0.0}, "lowest_empty_state_shares": {"O": 0.47, "Si": 0.01, "Hf": 0.4, "Zr": 0.12}, "threshold_shift_V": 0.08, "largest_force_left_eV_per_angstrom": 0.076, "dopants": {"Zr": {"effective_coordination_number": 4.55, "oxygen_bond_angstrom": 2.034, "share_of_its_oxygens_on_Si": 0.33, "share_of_its_oxygens_on_Hf": 0.67}}, "Si_O_Si_bridges": 43, "oxygens_on_one_Si": 10, "O_O_bonds": 0}, "structure_from_the_learned_potentials": {"cell_angstrom": [10.5, 10.5, 28.0], "elements": "O Si O O Si O O O O O O O Si Si O O Si Si O O Si O O O O O O Si Si O Si Si O Si Si Si O Si O O O Si Si O O O O O Si Si O O Si Si O O O O O O Si O O O O Si O O O O Si O O O O Hf O O Hf O O O O O O O Hf O O O O O O Hf O O O O Hf O O O Hf Hf O O Hf Hf O O O O O O O O Hf O Hf O Hf Hf O Hf O Hf O Hf O Hf Hf O Hf O O Hf O Hf Hf O O Hf O Hf Zr O Zr O Zr O O O Zr O O O", "tags": "111010100010011100000100100111111011000101011111000100100001010010110010122222112211112221212122112212111122211111121222122221212111212122211211111111111111", "positions_angstrom": [[0.498, 4.033, 12.188], [2.514, 5.844, 14.0], [10.202, 3.986, 9.807], [10.174, 3.996, 5.271], [7.17, 1.734, 11.59], [6.128, 1.006, 5.749], [5.202, 1.595, 9.846], [4.032, 7.667, 8.373], [0.287, 7.834, 7.587], [8.171, 8.088, 7.937], [5.97, 0.6, 11.992], [9.475, 1.37, 5.663], [5.433, 10.312, 6.644], [3.171, 4.501, 9.547], [9.881, 8.724, 9.918], [1.103, 9.779, 11.772], [9.619, 8.668, 8.337], [2.504, 10.096, 6.905], [2.319, 4.42, 5.65], [2.261, 8.677, 6.103], [0.765, 8.012, 6.043], [7.061, 6.909, 10.079], [1.303, 0.606, 6.532], [10.314, 9.224, 5.432], [9.216, 9.182, 12.428], [5.412, 8.695, 6.326], [7.575, 3.194, 5.573], [2.027, 6.738, 11.133], [4.67, 0.526, 10.933], [4.643, 4.583, 10.197], [7.036, 6.765, 11.724], [1.58, 0.794, 11.922], [2.194, 5.78, 9.838], [4.936, 7.294, 7.068], [5.436, 4.23, 11.565], [0.764, 3.269, 10.779], [6.409, 2.52, 7.876], [6.594, 1.3, 8.937], [6.242, 6.45, 7.516], [2.292, 3.321, 10.218], [8.523, 5.543, 8.495], [10.399, 8.741, 11.452], [10.264, 0.127, 6.316], [7.736, 1.252, 10.087], [0.608, 1.661, 10.94], [3.238, 0.88, 11.613], [8.432, 6.173, 12.358], [6.598, 8.209, 12.32], [9.132, 2.937, 5.98], [0.816, 5.0, 5.904], [6.099, 10.469, 8.126], [2.668, 8.104, 10.591], [6.217, 2.586, 6.25], [9.75, 4.507, 8.369], [2.713, 5.972, 12.37], [9.269, 3.171, 7.584], [0.504, 5.069, 7.502], [4.152, 6.164, 6.192], [0.719, 6.55, 5.339], [4.603, 9.594, 10.207], [3.755, 4.588, 6.423], [5.912, 5.658, 12.139], [2.544, 9.824, 8.497], [3.454, 4.271, 7.986], [0.526, 7.204, 11.654], [7.463, 6.754, 8.508], [6.79, 3.298, 11.415], [8.13, 1.498, 12.866], [3.888, 0.28, 6.503], [4.923, 3.544, 5.924], [3.46, 8.792, 9.391], [9.679, 10.195, 7.779], [0.917, 6.05, 14.325], [2.737, 2.442, 20.709], [0.011, 2.434, 20.903], [4.141, 7.684, 21.199], [2.769, 0.685, 22.66], [8.021, 0.686, 22.66], [5.379, 0.785, 16.275], [6.768, 0.749, 18.01], [0.005, 5.93, 20.908], [8.015, 4.185, 22.674], [2.222, 7.966, 16.938], [3.707, 5.694, 17.028], [9.733, 0.974, 15.274], [6.358, 3.942, 18.391], [9.388, 4.181, 21.199], [2.765, 4.182, 22.669], [0.33, 0.679, 22.718], [7.906, 8.204, 14.714], [2.728, 5.928, 20.712], [4.226, 1.169, 14.708], [7.978, 5.928, 20.713], [7.538, 7.122, 16.233], [7.988, 2.444, 20.713], [0.012, 9.429, 20.9], [9.67, 9.41, 17.184], [0.898, 5.606, 17.854], [1.479, 2.433, 22.291], [8.018, 7.682, 22.664], [1.603, 0.341, 17.886], [5.576, 7.688, 22.729], [7.55, 9.57, 13.38], [10.311, 0.938, 17.151], [1.394, 7.862, 19.192], [9.179, 7.819, 19.075], [4.141, 4.185, 21.198], [6.73, 2.436, 22.296], [5.257, 9.433, 20.907], [5.9, 6.079, 16.008], [9.243, 6.213, 16.73], [9.2, 4.008, 18.978], [0.93, 2.79, 17.432], [3.484, 4.154, 19.014], [2.943, 4.366, 14.554], [0.326, 7.682, 22.724], [8.084, 9.504, 18.573], [5.581, 0.685, 22.721], [9.393, 7.68, 21.196], [5.574, 4.185, 22.727], [0.137, 7.611, 17.696], [4.147, 0.687, 21.195], [2.766, 7.681, 22.666], [6.725, 5.934, 22.299], [5.262, 2.437, 20.906], [7.659, 2.484, 18.668], [5.254, 5.936, 20.912], [2.655, 6.102, 18.685], [2.735, 9.432, 20.71], [4.112, 7.523, 16.279], [9.994, 4.292, 17.224], [1.577, 1.518, 13.356], [1.478, 9.429, 22.291], [6.852, 8.396, 17.509], [7.987, 9.432, 20.711], [2.878, 9.356, 18.538], [0.324, 4.18, 22.725], [9.398, 0.681, 21.193], [6.728, 9.433, 22.293], [3.841, 0.644, 19.11], [9.209, 0.8, 18.986], [1.474, 5.929, 22.295], [8.794, 2.537, 16.968], [8.183, 2.132, 14.905], [2.716, 2.263, 18.508], [4.354, 9.544, 16.807], [5.179, 4.181, 16.896], [4.021, 7.654, 18.987], [3.258, 2.519, 13.765], [6.927, 0.335, 15.005], [9.168, 4.005, 14.744], [6.362, 2.838, 15.783], [9.911, 5.222, 13.311], [3.439, 7.062, 14.547], [4.103, 2.389, 17.057], [4.498, 3.34, 12.498]]}, "structure_after_r2SCAN": {"cell_angstrom": [10.5, 10.5, 28.0], "elements": "O Si O O Si O O O O O O O Si Si O O Si Si O O Si O O O O O O Si Si O Si Si O Si Si Si O Si O O O Si Si O O O O O Si Si O O Si Si O O O O O O Si O O O O Si O O O O Si O O O O Hf O O Hf O O O O O O O Hf O O O O O O Hf O O O O Hf O O O Hf Hf O O Hf Hf O O O O O O O O Hf O Hf O Hf Hf O Hf O Hf O Hf O Hf Hf O Hf O O Hf O Hf Hf O O Hf O Hf Zr O Zr O Zr O O O Zr O O O", "tags": "111010100010011100000100100111111011000101011111000100100001010010110010122222112211112221212122112212111122211111121222122221212111212122211211111111111111", "positions_angstrom": [[0.533, 4.013, 12.163], [2.532, 5.819, 13.979], [10.212, 3.978, 9.801], [10.174, 3.996, 5.271], [7.167, 1.716, 11.57], [6.128, 1.006, 5.749], [5.201, 1.597, 9.837], [4.032, 7.667, 8.373], [0.287, 7.834, 7.587], [8.171, 8.088, 7.937], [5.956, 0.598, 11.977], [9.475, 1.37, 5.663], [5.433, 10.312, 6.644], [3.189, 4.484, 9.548], [9.881, 8.7, 9.916], [1.104, 9.755, 11.753], [9.619, 8.668, 8.337], [2.504, 10.096, 6.905], [2.319, 4.42, 5.65], [2.261, 8.677, 6.103], [0.765, 8.012, 6.043], [7.027, 6.904, 10.062], [1.303, 0.606, 6.532], [10.314, 9.224, 5.432], [9.229, 9.123, 12.432], [5.412, 8.695, 6.326], [7.575, 3.194, 5.573], [2.048, 6.713, 11.122], [4.661, 0.524, 10.92], [4.661, 4.569, 10.196], [7.024, 6.769, 11.702], [1.568, 0.774, 11.895], [2.207, 5.759, 9.827], [4.936, 7.294, 7.068], [5.455, 4.218, 11.565], [0.779, 3.246, 10.756], [6.409, 2.52, 7.876], [6.594, 1.3, 8.937], [6.242, 6.45, 7.516], [2.308, 3.294, 10.198], [8.523, 5.543, 8.495], [10.406, 8.707, 11.446], [10.264, 0.127, 6.316], [7.736, 1.231, 10.077], [0.606, 1.639, 10.902], [3.222, 0.878, 11.582], [8.442, 6.201, 12.29], [6.587, 8.219, 12.284], [9.132, 2.937, 5.98], [0.816, 5.0, 5.904], [6.099, 10.469, 8.126], [2.688, 8.081, 10.594], [6.217, 2.586, 6.25], [9.75, 4.507, 8.369], [2.728, 5.927, 12.348], [9.269, 3.171, 7.584], [0.504, 5.069, 7.502], [4.152, 6.164, 6.192], [0.719, 6.55, 5.339], [4.602, 9.593, 10.198], [3.755, 4.588, 6.423], [5.925, 5.645, 12.148], [2.544, 9.824, 8.497], [3.454, 4.271, 7.986], [0.544, 7.172, 11.635], [7.463, 6.754, 8.508], [6.811, 3.286, 11.402], [8.142, 1.441, 12.819], [3.888, 0.28, 6.503], [4.923, 3.544, 5.924], [3.459, 8.788, 9.39], [9.679, 10.195, 7.779], [0.932, 5.989, 14.305], [2.693, 2.461, 20.621], [-0.033, 2.453, 20.816], [4.097, 7.703, 21.111], [2.725, 0.704, 22.572], [7.976, 0.705, 22.572], [5.35, 0.79, 16.206], [6.743, 0.769, 17.918], [-0.039, 5.95, 20.82], [7.971, 4.204, 22.587], [2.199, 7.971, 16.854], [3.681, 5.71, 16.954], [9.708, 0.98, 15.211], [6.316, 3.948, 18.272], [9.344, 4.2, 21.112], [2.721, 4.202, 22.582], [0.286, 0.698, 22.631], [7.849, 8.196, 14.678], [2.684, 5.947, 20.624], [4.201, 1.11, 14.617], [7.934, 5.947, 20.626], [7.517, 7.11, 16.194], [7.943, 2.463, 20.626], [-0.033, 9.448, 20.812], [9.624, 9.423, 17.104], [0.86, 5.618, 17.812], [1.434, 2.452, 22.204], [7.973, 7.701, 22.577], [1.578, 0.359, 17.79], [5.532, 7.707, 22.641], [7.551, 9.571, 13.341], [10.282, 0.946, 17.084], [1.362, 7.886, 19.101], [9.141, 7.828, 18.979], [4.097, 4.204, 21.111], [6.685, 2.456, 22.208], [5.213, 9.452, 20.819], [5.879, 6.097, 15.934], [9.235, 6.199, 16.623], [9.162, 4.022, 18.908], [0.897, 2.801, 17.368], [3.458, 4.163, 18.926], [3.008, 4.36, 14.551], [0.282, 7.701, 22.636], [8.049, 9.513, 18.486], [5.537, 0.704, 22.634], [9.349, 7.699, 21.108], [5.53, 4.204, 22.64], [0.116, 7.626, 17.609], [4.102, 0.706, 21.107], [2.721, 7.7, 22.579], [6.681, 5.953, 22.211], [5.218, 2.456, 20.818], [7.622, 2.504, 18.581], [5.21, 5.955, 20.825], [2.624, 6.112, 18.606], [2.691, 9.451, 20.623], [4.104, 7.542, 16.23], [9.98, 4.306, 17.18], [1.561, 1.502, 13.324], [1.433, 9.448, 22.204], [6.807, 8.407, 17.434], [7.943, 9.451, 20.624], [2.844, 9.38, 18.45], [0.279, 4.199, 22.638], [9.354, 0.7, 21.106], [6.683, 9.452, 22.206], [3.807, 0.666, 19.022], [9.169, 0.82, 18.898], [1.429, 5.948, 22.208], [8.76, 2.569, 16.88], [8.156, 2.136, 14.841], [2.686, 2.278, 18.422], [4.318, 9.57, 16.743], [5.132, 4.188, 16.777], [3.985, 7.676, 18.892], [3.249, 2.496, 13.733], [6.9, 0.333, 14.946], [9.107, 3.99, 14.58], [6.327, 2.846, 15.682], [9.915, 5.23, 13.242], [3.431, 7.067, 14.499], [4.056, 2.396, 16.948], [4.523, 3.313, 12.486]]}, "run_times": ["melt and quench of 2 cells with the learned potential PET-MAD, 64 runs (156 atoms): 1,876 to 5,556 s each on 4 vCPUs (AMD EPYC, Intel Xeon).", "r²SCAN relaxation, 128 runs (156 atoms): 100 to 693 s each on 16 vCPUs (AMD EPYC, Intel Xeon).", "HSE06 single point, 4 runs (156 atoms): 367 to 879 s each on 16 vCPUs (AMD EPYC, Intel Xeon)."]}